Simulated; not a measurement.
{"material": "amorphous Si₆₃Al₂₁Ta₁₆ oxide", "family": "silicate, aluminate and oxynitride glasses", "design": {"Al": 21, "Mg": 0, "Sr": 0, "La": 0, "Y": 0, "Sc": 0, "Ta": 16, "Ti": 0, "nitrogen": 0}, "nominal_atomic_percent": {"Si": 21.18, "Al": 7.06, "Ta": 5.38, "O": 66.39}, "method": "A learned potential (a NEP fitted to r²SCAN) cooled 16 melts of about 402 atoms from 3814 K at 7 K/ps in LAMMPS. Anions were kept from pairing in the melts, and any percentage of N in the name is of the anions. The densities and neighbours are the potential's, at 300 K, over the 16 that stayed amorphous. The mean coordination counts the anions around a cation, which lie within 2.4 Å of Al, 2.1 Å of Si and 2.6 Å of Ta. The neighbours are counted in the same way. The rest are means over small cells, which the potential quenched faster. r²SCAN in the DFT code relaxed the atoms without spin, in a cell whose volume the potential had set, and HSE06 was run on the result. A gap lies between a cell's highest filled and lowest empty levels at Γ, so tail and defect states count. The formation energy is from the elements' crystals and O₂ and N₂ molecules, with no correction. The quench is many orders of magnitude faster than any real melt's, and the glass has no hydrogen or pores, so a deposited film may be denser or lighter. This composition may crystallise or unmix when it is really melted.", "check_against_measurements": {"summary": "This method's density was compared with 56 measurements on bulk silicate, aluminate and oxynitride glasses, of which 23 were new after the potential's last refit. It was 4% low on average and 11% low at worst, in the only glass with Ta, and a change between two glasses was off by 3.7% (root mean square). Only one glass had Ti, and every one with nitrogen also had Mg, Sr, Sc, Y or La. The number density is the same quantity over the known mean mass, so it has the same errors. No deposited film was compared, and nor was any gap, formation energy or coordination number.", "properties": {"density": {"bar": "met", "least_change_taken_as_resolved": "8%"}, "number density": {"bar": "met", "least_change_taken_as_resolved": "8%"}}}, "density_g_per_cm3": {"mean": 3.048, "standard_error": 0.023}, "atoms_per_nm3": {"mean": 65.065, "standard_error": 0.444}, "mean_coordination": {"mean": 4.168, "standard_error": 0.008}, "formation_energy_ev_per_atom": {"mean": -2.934, "standard_error": 0.005}, "r2scan_gap_ev": {"mean": 3.579, "standard_error": 0.157}, "hse06_gap_ev": {"mean": 4.761, "standard_error": 0.158}, "each_glass_density_g_per_cm3": [2.92, 2.997, 3.137, 3.04, 3.083, 3.07, 2.857, 3.136, 3.082, 3.017, 3.027, 2.958, 3.135, 3.119, 2.993, 3.206], "neighbours": {"Al": {"O": {"number": 4.079, "distance_angstrom": 1.782}}, "Si": {"O": {"number": 4.001, "distance_angstrom": 1.626}}, "Ta": {"O": {"number": 4.939, "distance_angstrom": 1.947}}}, "small_cells": {"asked": 6, "relaxed": 6, "with_hse06": 6, "whose_relaxation_ended_early": 0, "with_crystalline_order": 0}, "run_times": ["a learned potential's quench at 7 K/ps in LAMMPS, 4 melts to a run, 4 runs (401 to 402 atoms): 3,712 to 3,845 s each on 4 vCPUs (AMD EPYC).", "a learned potential's quench of 6 small cells in LAMMPS (80 atoms): 213 s on 4 vCPUs (AMD EPYC).", "r²SCAN relaxation, 6 runs (80 to 81 atoms): 29 to 104 s each on 16 vCPUs (AMD EPYC, Intel Xeon).", "r²SCAN single point, 6 runs (80 to 81 atoms): 7 to 15 s each on 16 vCPUs (AMD EPYC, Intel Xeon).", "HSE06 single point, 6 runs (80 to 81 atoms): 13 to 20 s each on 16 vCPUs (AMD EPYC, Intel Xeon)."]}